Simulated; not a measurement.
{"formula": "KLiCeBr5", "space_group": "C2/c", "property": "altermagnetism and spin splitting", "method": {"name": "r²SCAN+U (U = 1 eV on Ce)", "program": "dft", "known_error": "Its classing of a given order agreed with a second analysis for all 137 antiferromagnets in our tests, and r²SCAN overstated the largest splitting by 40% in the one metal that we set against photoemission (Yang et al., arXiv:2405.12575)."}, "notes": ["These values belong to the calculated collinear order, which may well not be the real one, and another order would have others.", "The splittings leave out spin–orbit coupling, and are between each band and the same band of the other spin at its k-point. A mean splitting is over a mesh of 251 k-points that is skewed to keep off the planes where symmetry allows no splitting. Bands are paired in order of energy, which understates a splitting where they cross.", "The remaining notes are on the crystal's structure and ground state.", "In our tests on UO₂, CeO₂ and CeF₃, the gap in r²SCAN+U was about 1 to 3 eV too narrow (against the measured gaps in Chen and Kaltsoyannis, J. Phys. Chem. C 126, 11426, 2022; Lukens et al., Chemical Science, 2023; and Itoh et al., Journal of Luminescence, 2009).", "r²SCAN+U can choose the wrong magnetic order, or give one to a crystal that really has none."], "caution": "Some of these results are doubtful; see the notes after them.", "structure": {"cell": {"a": 9.283, "b": 12.752, "c": 10.605, "beta": 112.54}, "sites": [["K", "4e", 0, 0.3622, 0.25], ["Li", "4e", 0, 0.6893, 0.25], ["Ce", "4a", 0, 0, 0], ["Br", "4e", 0, 0.0995, 0.25], ["Br", "8f", 0.1287, 0.199, 0.6278], ["Br", "8f", 0.1806, 0.4309, 0.9381]], "relaxed_in": "r²SCAN+U (U = 1 eV on Ce)", "starting_structure": "a calculated one from the Alexandria database"}, "values": {"is_altermagnet": true, "largest_spin_moment_within_a_sphere_μB": 1.01, "wave_type": "d", "mean_splitting_in_the_top_1_eV_of_filled_states_eV": 0.0, "mean_splitting_in_the_bottom_1_eV_of_empty_states_eV": 0.002, "largest_splitting_in_those_filled_states_eV": 0.0, "is_clearly_below_other_sorts_of_order": false, "best_other_order_less_best_altermagnet_meV_per_magnetic_atom": 0.0}, "ground_state": {"method": "r²SCAN+U", "program": "dft", "energy_above_hull_meV_per_atom": 43, "magnetic_order": "antiferromagnetic", "kind_of_order_is_decided_in_this_method": false}, "notes_on_the_results": {"notes": ["In the calculated order, spins are opposed in all of the Ce–Ce pairs at 5.30 Å. The real crystal's pattern can be another.", "It is an altermagnet, of d-wave type. No translation or inversion takes one spin's atoms to the other's, but a twofold rotation does. So the two spins' bands are split, with a sign that changes across two surfaces through Γ. Of the orders that were searched, the best that isn't an altermagnet lies within 0.5 meV per Ce of it, which is too close to rank. That compares the best order of each sort on the structure and k-points of the search's rougher runs, and so leaves out what each gains by relaxing. An order that alternates from cell to cell is no altermagnet. For each of the 5 distinct ways to double the cell, the one that is most like this order was also run, with no atom moved from this order's own relaxed structure. The lowest of those, which alternates across the (110) planes, lies within 0.5 meV per Ce of it, which is too close to rank. The energy that is given for the best other order counts the lowest of the doubled cells too.", "The remaining notes are on the crystal's structure and ground state.", "The magnetic order is undecided, since the lowest states are too close to rank with confidence."]}, "run_times": {"this_property": ["r²SCAN+U single point with band energies (16 atoms, 84 k-points, bands at 125 k-points, spin-polarised): 2.8 min on 16 vCPUs (Intel Xeon).", "r²SCAN+U single point, 6 runs (spin-polarised): from 66 s (16 atoms, 4×4×4 k-mesh) to 6.9 min (32 atoms, 32 k-points) on 16 vCPUs, summing to 17 min.", "Together these used 5.3 vCPU-hours."]}}